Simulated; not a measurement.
{"formula": "Ba13Nb14O42", "space_group": "P-1", "property": "band gap", "method": {"name": "HSE06, without phonons or spin–orbit coupling", "program": "dft", "known_error": "In our tests HSE06 closed several narrow gaps, of up to 0.3 eV, and an optical one of 0.75 eV. A zero can also be false where the real crystal has a lower symmetry."}, "notes": ["The calculation keeps the crystal's symmetry, so it could miss a gap that needs orbitals or charges to order, or atoms to pair."], "values": {"band_gap_eV": 0.0}, "structure": {"cell": {"a": 9.135, "b": 10.01, "c": 11.557, "alpha": 73.25, "beta": 71.56, "gamma": 89.99}, "sites": [["Ba", "1a", 0, 0, 0], ["Ba", "2i", 0.1408, 0.2816, 0.1482], ["Ba", "2i", 0.1416, 0.2826, 0.6403], ["Ba", "2i", 0.2849, 0.5713, 0.2863], ["Ba", "2i", 0.2863, 0.572, 0.785], ["Ba", "2i", 0.4233, 0.8592, 0.4297], ["Ba", "2i", 0.4277, 0.8578, 0.9283], ["Nb", "1e", 0.5, 0.5, 0], ["Nb", "1h", 0.5, 0.5, 0.5], ["Nb", "2i", 0.0703, 0.6468, 0.5705], ["Nb", "2i", 0.071, 0.6429, 0.0718], ["Nb", "2i", 0.211, 0.9295, 0.2184], ["Nb", "2i", 0.2122, 0.9294, 0.7111], ["Nb", "2i", 0.3533, 0.2114, 0.359], ["Nb", "2i", 0.3572, 0.2134, 0.8572], ["O", "1c", 0, 0.5, 0], ["O", "1g", 0, 0.5, 0.5], ["O", "2i", 0.0001, 0.4999, 0.2499], ["O", "2i", 0.0004, 1.0001, 0.7533], ["O", "2i", 0.1425, 0.7857, 0.1432], ["O", "2i", 0.143, 0.2853, 0.8928], ["O", "2i", 0.1426, 0.7855, 0.8928], ["O", "2i", 0.1454, 0.29, 0.3913], ["O", "2i", 0.1446, 0.7825, 0.3913], ["O", "2i", 0.1452, 0.7822, 0.6449], ["O", "2i", 0.2854, 0.0715, 0.036], ["O", "2i", 0.2858, 0.0714, 0.7857], ["O", "2i", 0.2857, 0.5713, 0.0358], ["O", "2i", 0.2858, 0.5712, 0.5356], ["O", "2i", 0.2899, 0.0723, 0.2827], ["O", "2i", 0.2904, 0.0723, 0.5361], ["O", "2i", 0.4286, 0.3569, 0.1784], ["O", "2i", 0.4289, 0.3572, 0.4286], ["O", "2i", 0.4285, 0.3569, 0.9286], ["O", "2i", 0.4286, 0.357, 0.6787], ["O", "2i", 0.4285, 0.857, 0.6786], ["O", "2i", 0.4285, 0.8575, 0.1786]], "relaxed_in": "r²SCAN", "starting_structure": "a calculated one from the Materials Project"}, "ground_state": {"method": "r²SCAN", "program": "dft", "energy_above_hull_meV_per_atom": 0, "band_gap_eV": 0.0, "magnetic_order": "none"}, "run_times": {"this_property": ["HSE06 single point with band energies (69 atoms, 6 k-points, bands at 17 k-points): 4.8 min on 32 vCPUs (AMD EPYC).", "HSE06 single point (69 atoms, 6 k-points): 9.2 min on 32 vCPUs (AMD EPYC).", "Together these used 7.4 vCPU-hours."]}}